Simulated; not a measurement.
{"material": "bilayer NiO₂", "family": "bilayers of layered halides, oxides and other crystals", "design": {"layer": "NiO2"}, "joint": "bilayer NiO₂", "method": "Two layers in vacuum, at 0 K, with their atoms and lattice relaxed in r²SCAN+rVV10 (PAW, 500 eV, and 700 eV for the lattice). They are also pressed up to 1.2 Å closer and relaxed again, and the lower minimum is kept. Stiffnesses are those between the layers' centres of mass, with each plane of atoms free to move as a whole, and that for shear is the mean of two directions. The parted layers keep the joint's lattice. Where a crystal has two unlike gaps that alternate, only one is calculated. Band gaps are found on a k-mesh, where any spin–orbit shift is r²SCAN's, and any shift to HSE06 is interpolated from a mesh that may be coarser. Energies and forces have no spin–orbit coupling or dipole correction. No other stacking, magnetic order or charge-density wave is sought.", "check_against_measurements": {"summary": "The gap was compared with those of 43 bulk crystals (Crystallography Open Database), 36 of them with halogens outermost. On the 40 that gave a value it was 0.02 Å too wide on average, and 0.11 Å off in a change between two of them, against 1.0 Å for predicting none. Only three had gaps under 2 Å, which came out about 0.16 Å too narrow, and without them the error is 0.09 Å against 0.46. All but one had at most 8 atoms in a layer's cell, as only half of the list does. The comparison leaves out hydroxides, which are unchecked, and five layers with pnictogens outermost that had been compared earlier, one of which was 1.1 Å wider than its bulk crystal. The stiffnesses were compared with 13 crystals' each, nearly all from a bulk crystal's elastic constants or vibrations, which needn't be a bilayer's. A change in the shear stiffness was off by a factor of 2.3, against 2.7 for predicting none, and one in the normal stiffness by a factor of 2.6, which is no better than predicting none. Without that same pnictogen the factors are 1.5 and 1.9. The work of separation is unchecked.", "properties": {"gap between the layers": {"bar": "met", "least_change_taken_as_resolved": "0.35 Å"}}, "failed": {"normal stiffness": "an error in a change of 0.96 in the logarithm, against a bar of 0.25 and 0.88 for predicting no change"}}, "start": "The layers began as they lie in a library's structure of the crystal, in space group 164, which a learned potential had relaxed. Their gap began at 2.72 Å. Once relaxed, they were pressed 1.2 Å closer and relaxed again, which led to the same energy, within 0.002 J/m².", "spins": "The calculation has no spin polarisation, since parallel spins didn't lower the energy of one layer, as it began, by over 5 meV a cell.", "k_mesh": [22, 22], "values": {"normal_stiffness_GPa_per_nm": 97.7, "breathing_mode_per_cm": 49.3, "breathing_mode_share_of_rigid_motion": 1.0, "shear_stiffness_GPa_per_nm": 26.4, "shear_modes_per_cm": [25.6, 25.6], "gap_between_outermost_nuclei_angstrom": 2.486, "nearest_atoms": "O–O", "nearest_distance_angstrom": 2.96, "work_of_separation_J_per_m2": 0.33, "rigid_pull_angstrom_and_J_per_m2": [[-0.359, 0.103], [-0.179, 0.0202], [0.001, 0.0], [0.181, 0.013], [0.361, 0.0416], [0.541, 0.0756], [0.721, 0.1095], [0.901, 0.1404], [1.081, 0.1673]], "one_layer_as_it_lies_in_the_joint": {"method": "HSE06 plus r²SCAN's spin–orbit shift", "band_gap_eV": 3.25}, "bilayer": {"method": "HSE06 plus r²SCAN's spin–orbit shift", "band_gap_eV": 2.83}}, "structure_before_relaxing": {"lattice_angstrom": [[2.7988, 0.0, 0.0], [-1.3994, 2.4238, 0.0], [0.0, 0.0, 21.6]], "symbols": ["Ni", "O", "O", "Ni", "O", "O"], "positions_angstrom": [[0.0, 0.0, 8.491], [1.399, 0.808, 9.442], [0.0, 1.616, 7.539], [0.0, 0.0, 13.109], [1.399, 0.808, 14.061], [0.0, 1.616, 12.158]], "layer": [0, 0, 0, 1, 1, 1]}, "structure": {"lattice_angstrom": [[2.7687, 0.0, 0.0], [-1.3843, 2.3978, 0.0], [0.0, 0.0, 21.6]], "symbols": ["Ni", "O", "O", "Ni", "O", "O"], "positions_angstrom": [[0.0, 0.0, 8.616], [1.384, 0.799, 9.556], [0.0, 1.599, 7.673], [0.0, 0.0, 12.983], [1.384, 0.799, 13.926], [0.0, 1.599, 12.043]], "layer": [0, 0, 0, 1, 1, 1]}, "run_times": ["r²SCAN+rVV10 single points (3 atoms): 7 s on 4 vCPUs (AMD EPYC).", "r²SCAN+rVV10 single points (3 atoms): 10 s on 16 vCPUs (AMD EPYC).", "r²SCAN+rVV10 relaxation of the lattice in the DFT code, 2 runs (6 atoms): 73 to 123 s each on 4 vCPUs (AMD EPYC).", "r²SCAN+rVV10 relaxation, 3 runs (3 to 6 atoms): 11 to 21 s each on 4 vCPUs (AMD EPYC).", "r²SCAN+rVV10 single points, 6 runs (6 atoms): 54 to 330 s each on 4 vCPUs (AMD EPYC).", "r²SCAN+rVV10 band edges, 4 runs (3 to 6 atoms): 3 to 6 s each on 16 vCPUs (AMD EPYC, Intel Xeon).", "r²SCAN spin–orbit band edges, 2 runs (3 to 6 atoms): 12 to 20 s each on 16 vCPUs (Intel Xeon).", "HSE06 band edges, 2 runs (3 to 6 atoms): 10 to 18 s each on 16 vCPUs (AMD EPYC, Intel Xeon)."]}